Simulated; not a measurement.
{"formula": "AgHg3SbO6", "space_group": "R-3c", "property": "refractive index and optical absorption", "method": {"name": "r²SCAN by independent particles, moved to HSE06's gap, without excitons, local fields, phonons or spin–orbit coupling", "program": "dft", "known_error": "In our tests on 54 crystals with direct gaps over 1.2 eV, it missed the refractive index measured below the gap by 3% on average, while Abbe numbers were about a quarter too high, and absorption near the edge was often only half the measured."}, "notes": ["If p, d or f levels of Hg and Sb form a band edge, spin–orbit coupling mixes them, which can brighten a weak or forbidden transition, though not one that parity forbids, and can shrink the spread between polarisations.", "The onsets share the error of HSE06's gap. In our tests on 80 compounds of Cu or Ag, HSE06 missed the measured gap by 0.35 eV on average, and was usually too narrow.", "The remaining notes are on the crystal's structure and ground state.", "r²SCAN puts Cu's and Ag's filled d levels too high, so such a compound's gap is typically 0.8 to 1.5 eV too narrow, and can close."], "values": {"refractive_index_at_long_wavelengths": 2.14, "electronic_permittivity": 4.6, "refractive_index_at_589_nm": 2.23, "refractive_index_at_589_nm_by_polarisation": {"across c": 2.28, "along c": 2.14}, "birefringence_at_long_wavelengths": 0.129, "birefringence_at_589_nm": 0.139, "abbe_number": null, "onset_of_direct_absorption_at_1_per_μm_eV": 3.16, "onset_above_band_gap_eV": 1.03, "onset_of_direct_absorption_at_10_per_μm_eV": 3.66, "direct_absorption_at_589_nm_per_μm": 0, "efficiency_of_an_ideal_solar_cell_0.5_μm_thick_by_direct_absorption_percent": 5.8}, "structure": {"cell": {"a": 9.655, "c": 12.609}, "sites": [["Ag", "6a", 0, 0, 0.25], ["Hg", "18e", 0.3427, 0, 0.25], ["Sb", "6b", 0, 0, 0], ["O", "36f", 0.0914, 0.193, 0.4062]], "relaxed_in": "r²SCAN", "starting_structure": "a measured one from the Crystallography Open Database"}, "ground_state": {"method": "r²SCAN", "program": "dft", "energy_above_hull_meV_per_atom": 16, "magnetic_order": "none"}, "notes_on_the_results": {"notes": ["Every transition is moved up by 0.95 eV, which makes the least direct gap 2.14 eV, as in HSE06. That is also its band gap.", "The transition across r²SCAN's least direct gap, at Γ, is forbidden or nearly so: its Kane energy 2|p|²/m is under 0.01 eV. The first transition at that point whose mean Kane energy is 1 eV or more lies 1.99 eV higher.", "Direct absorption that is under 1 per μm, but can still matter in a thick piece, begins at the least direct gap of 2.14 eV.", "Some polarisation reaches 1 per μm at 2.87 eV, and at 3.33 eV all of them do, a spread of 0.46 eV. By axis, it is first reached at 3.33 eV across c and 2.87 eV along c.", "Up to 9 eV, the mean ε₂, smoothed by 0.1 eV, has a peak of 5.5 at 8.4 eV.", "The mean index rises by 0.0742 from 656 to 486 nm, for an Abbe number of 16.6, which doesn't count, since the crystal absorbs at or near those wavelengths.", "Sunlight (AM1.5G) offers 11.8 mA/cm² above the band gap of 2.14 eV, of which a film 500 nm thick on a mirror, with no reflection at its front, absorbs 3.5. With only the radiative loss of a perfect absorber with that gap, a film's efficiency would be 5.8%."]}, "run_times": {"this_property": ["HSE06 single point with band energies (22 atoms, 54 k-points, bands at 2 k-points): 62 s on 16 vCPUs (AMD EPYC).", "r²SCAN single point with independent-particle optics (22 atoms, 54 k-points, 201 bands, k·p interpolation between the k-points): 1.7 min on 4 vCPUs (AMD EPYC).", "r²SCAN single point with independent-particle optics (22 atoms, 54 k-points, 1 k-point for the optics, 29 empty bands): 29 s on 4 vCPUs (AMD EPYC).", "Together these used 25 vCPU-minutes."]}}